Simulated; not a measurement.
{"property": "binding of a point defect to a dislocation", "host": "InP", "host_structure": "zinc-blende", "dislocation": "perfect 60° dislocation", "burgers_vector": "1/2⟨110⟩, 4.18 Å long", "line": "⟨110⟩", "glide_plane": "{111}", "core": "In core", "form": "glide set, with a 5/7 ring and a single period (rings as seen along the line)", "defect": "Ni in place of In", "series": ["Substitutes for In, and its vacancy, at the perfect 60° dislocation (In core) in InP, by defect", "Ni in place of In at the dislocations of InP, by dislocation"], "definition": "The defect's energy in the perfect crystal less that at its best place found at the core, each over the same cell without it, so that a positive value means attraction. The defect is defined by the atoms added and removed, and may take any shape. The main value has the Fermi level at the middle of each method's own gap, and on each side the charge that HSE06 makes stable there, among those found. The cores' own bands keep their filling.", "cell": "A periodic cell of 576 atoms, 16.7 Å long along the line, has two straight dislocations of opposite sign. Each lies 20 Å from the nearest other, and the cell was strained to cancel its mean stress, except along the line. They were begun undissociated, and the cell is too small for widely split partials. The two cores are chemically unlike, and can carry opposite charges, which shifts each one's electrostatic potential. One dislocation takes the defect.", "method": "Plane-wave PAW DFT in our DFT code, at 0 K, with no vibrations or spin–orbit coupling. Every run has a cutoff of 330 eV (the middle of its fade, and below the program's default for many elements) and Gaussian smearing of 0.01 eV. r²SCAN relaxed the structures, at its own lattice. The values in HSE06 and a dielectric-dependent r²SCAN hybrid (10.3% exact exchange, which is 1/ε∞ in r²SCAN) are single points on those. Each supercell's energy follows our DFT code's search for lower electronic states, magnetic ones included. The reference is a perfect supercell of 576 atoms with the same length along the line. Forces are under 0.02 eV/Å, at the k-point (¼, ¼, ¼). Charged cells have Kumagai and Oba's correction, with r²SCAN's static permittivity (a mean of 12.7), and the two cells are aligned by the potential at the atoms farthest from the cores. A charge counts only where our own test finds its carriers bound to the defect, and not spread through the cell or along a core. A carrier that only a hybrid's own relaxation would trap is missed.", "search": "At the core the learned potential PET-OMat made 56 relaxations, from unlike sites and from random leaps. At each charge of the main search another learned potential relaxed 36 starts. DFT relaxed 17 structures: the lowest of those and some sites picked for their strain or bonding, and at other charges its own lowest and some with a bond opened. The perfect crystal was searched likewise, with 4 in DFT.", "known_errors": "This kind of calculation missed its small check against measurements. In Si, r²SCAN binds neutral O 44% and neutral B 90% more strongly than measured, and neutral Au 53% more weakly, though measurements average over sites. A weaker check of sites, mostly against images of nitride alloys, passed with 9 of 10: in eight cases in GaN, AlN and diamond (four from one experiment) r²SCAN puts the solute on the observed side of the core, as its size alone would, and in GaN it picks the dislocation that gathers more Al, but not the one that gathers more Mg. Binding energies in other hosts, and the charge levels, are unchecked. In 15 repeats, a cell with 1.8 times the atoms changed r²SCAN's binding by 0.025 eV (3%) on average, and by up to 0.08 eV (20%) for a charged dopant in GaAs. In 5, a longer line changed it by 0.016 eV (1%) on average. In 29 random cases, two searches from different seeds, one twice as wide and neither with exchanges of atoms, gave main values within 0.05 eV in 25. For a vacancy and an interstitial in SiC they differed by 0.6 and 0.7 eV (19 and 66%). In 6 cases the energy at some charge differed by over 0.1 eV, so the other charges and the levels are less sure. On 67 bindings in 14 semiconductors, r²SCAN in VASP differed by 0.024 eV (2%) on average, and at most by 0.18 eV (43%), for Cu in InP. That leaves out five in which VASP ended in another spin state, and those in which it gave no value. In 58 tests of r²SCAN, PBEsol and RPBE on small cells, these settings gave forces within 0.5% of those at 600 eV with the default cores.", "charge": {"at_the_core": 0, "in_the_perfect_crystal": -1}, "binding_energy_eV": {"r²SCAN": 0.74, "HSE06": 0.55, "dielectric-dependent r²SCAN hybrid": 0.52}, "by_charge": {"+1": {"r²SCAN at the core": "changes the other dislocation's bonds, probably by passing carriers to it", "r²SCAN in the perfect crystal": "leaves holes in a band"}, "0": {"r²SCAN at the core": "3 P + 1 In at 2.20–2.52 Å, 1.0 μB", "r²SCAN in the perfect crystal": "4 P at 2.29–2.30 Å, 3.0 μB", "binding_eV": {"r²SCAN": 0.85, "HSE06": 1.0}}, "−1": {"r²SCAN at the core": "3 P + 1 In at 2.22–2.53 Å, 2.0 μB", "r²SCAN in the perfect crystal": "4 P at 2.32 Å, 2.0 μB", "binding_eV": {"r²SCAN": 0.59, "HSE06": 0.43}}, "−2": {"r²SCAN at the core": "3 P + 1 In at 2.20–2.59 Å, 1.0 μB", "r²SCAN in the perfect crystal": "4 P at 2.26–2.29 Å, 1.0 μB, and metastable, as freeing carriers to a band gains 0.19 eV"}}, "charge_levels": {"about": "Transitions between the charges that count, in eV above the perfect crystal's valence edge, so with no shallow, hydrogen-like ones. HSE06 has only the charges that r²SCAN makes stable in or near its gap, at the core or in the crystal. The core's are given only within the window in which the clean core stays neutral, as judged by the clean array's bands and by opening or forming a bond to trap two carriers, with like trials of one.", "r²SCAN": {"crystal's_gap": 1.03, "in_the_perfect_crystal": {"0/−1": 0.4}, "window": [0.22, 0.89], "at_the_core": {"0/−1": 0.67}, "binding_eV_with_the_Fermi_level_at_the_window's_ends": [0.85, 0.6]}, "HSE06": {"crystal's_gap": 1.36, "in_the_perfect_crystal": {"0/−1": 0.23}, "window": [0.24, 1.2], "at_the_core": {"0/−1": 0.8, "−1/−2": 1.17}, "binding_eV_with_the_Fermi_level_at_the_window's_ends": [0.99]}}, "by_place": {"about": "r²SCAN's binding at each unlike place that it relaxed, with the charge 0 there and in the perfect crystal.", "columns": ["x from the core's middle (Å)", "y", "the clean site's volume (% over the crystal's)", "nearest atoms", "binding (eV)"], "rows": [[2.8, 1.0, 2.7, "3 P + 1 In at 2.20–2.52 Å, with 1 μB, for 3 in the crystal", 0.85], [0.0, 1.1, 22.7, "2 P at 2.17–2.18 Å, with 1 μB, for 3 in the crystal", 0.66], [-1.5, 4.2, -5.5, "4 P at 2.20–2.25 Å, with 1 μB, for 3 in the crystal", 0.65], [-9.7, -9.6, 0.0, "4 P at 2.29–2.30 Å", 0.02, "between the dislocations"]]}, "structures_in_r²SCAN": {"about": "Of the main states. Atoms are given in Å from the guest, with z along the line, and at the core y normal to {111}. The crystal's nearest neighbours are 2.56 Å apart. A Löwdin charge depends on its basis, and suits only a comparison of the two places.", "clean_core": {"period_ang": 4.18, "in_8.35_ang_of_line": {"rings_of_3_4_5_or_7_atoms": {"5": 2, "7": 6}, "atoms_without_their_four_usual_neighbours": {"In bonded to 1 In and 2 P": 2, "In bonded to 1 In and 3 P": 2}}, "shortest_and_longest_bonds_ang": {"In–P": [2.48, 2.73], "In–In": [2.75, 2.75]}, "least_and_greatest_bond_angle_deg": [92, 144]}, "at_the_core": {"ang_from_the_core's_middle": 3.0, "side": "the extra half-plane's (compressed)", "clean_site's_Voronoi_volume_percent_over_the_crystal's": 2.7, "clean_site's_neighbours": {"In": 1, "P": 3}, "electron's_potential_energy_at_the_clean_site_over_the_far_atoms'_eV": 0.03, "nearest_atoms": "3 P + 1 In at 2.20–2.52 Å", "ang_off_its_site": 0.29, "host_atoms_that_moved_over_0.3_bonds": 0, "Lowdin_charge_e": 0.66, "moment_added_to_the_cell_muB": 1.0, "guest's_Hirshfeld_moment_muB": 0.6, "atoms": ["Ni 0.00 0.00 0.00", "P 0.37 -1.06 -1.89", "P 0.45 -0.91 1.96", "P 0.17 2.20 0.34", "In -2.34 0.13 -0.94", "In 3.00 -0.24 -2.00", "In 3.01 -0.27 2.08", "In -0.76 3.34 -1.72", "In -0.13 -3.47 1.84", "In 2.53 3.15 0.21", "In -0.28 -0.06 -4.12", "In -0.83 3.30 2.41", "In -0.19 -3.62 -2.29", "P -3.12 2.45 -1.62", "In -0.20 -0.02 4.30", "P 4.18 -1.20 0.02", "P 0.27 2.41 -3.86"]}, "in_the_perfect_crystal": {"nearest_atoms": "4 P at 2.32 Å", "ang_off_its_site": 0.1, "host_atoms_that_moved_over_0.3_bonds": 0, "Lowdin_charge_e": 0.86, "moment_added_to_the_cell_muB": 2.0, "guest's_Hirshfeld_moment_muB": 1.29, "charge_correction_eV": 0.05, "atoms": ["Ni 0.00 0.00 0.00", "P 1.09 -0.78 1.89", "P -0.07 2.31 -0.12", "P 1.00 -0.71 -1.97", "P -2.20 -0.71 -0.12", "In 3.51 0.00 2.01", "In -1.21 3.35 1.92", "In 2.27 3.35 -0.08", "In -0.01 0.00 4.05", "In 1.16 -3.32 2.02", "In -3.57 0.01 1.92", "In 3.45 0.01 -2.13", "In 1.13 -3.27 -2.12", "In -2.41 -3.27 -0.08", "In -3.60 0.02 -2.12", "In -1.22 3.38 -2.13", "In -0.03 0.02 -4.18"]}}, "run_times": ["r²SCAN relaxation of the host alone in the dipole's cell, with a search for lower electronic states, in our DFT code (576 atoms): 53 s on one H200.", "a search of a defect's sites and shapes, with the learned potential PET-OMat, 2 runs (576 atoms): 121 to 400 s each on 16 vCPUs (AMD EPYC).", "r²SCAN relaxation of the defect in the dipole's cell, with a search for lower electronic states, in our DFT code, 17 runs (576 atoms): 109 to 242 s each on one H100.", "relaxations with a learned potential, and not DFT, 8 runs (576 atoms): 3 to 9 s each on one shared H100.", "r²SCAN relaxation of the host after the guest has left, in the dipole's cell, with a search for lower electronic states, in our DFT code, 4 runs (576 atoms): 57 to 59 s each on one H100.", "HSE06 single point of the defect in the dipole's cell, with a search for lower electronic states, in our DFT code, 3 runs (576 atoms): 404 to 594 s each on one H100.", "HSE06 single point of the host alone in the dipole's cell, with a search for lower electronic states, in our DFT code (576 atoms): 116 s on one H100.", "r²SCAN relaxation of carriers that the clean core traps, in the dipole's cell, with a search for lower electronic states, in our DFT code, 6 runs (576 atoms): 145 to 476 s each on one H100.", "HSE06 single point of carriers that the clean core traps, in the dipole's cell, with a search for lower electronic states, in our DFT code, 3 runs (576 atoms): 125 to 128 s each on one H100.", "dielectric-dependent r²SCAN hybrid single point of the defect in the dipole's cell, with a search for lower electronic states, in our DFT code (576 atoms): 375 s on one H100.", "dielectric-dependent r²SCAN hybrid single point of the host alone in the dipole's cell, with a search for lower electronic states, in our DFT code (576 atoms): 153 s on one H100.", "r²SCAN relaxation of the host alone in the perfect supercell, with a search for lower electronic states, in our DFT code (576 atoms): 46 s on one H100.", "r²SCAN relaxation of the defect in the perfect supercell, with a search for lower electronic states, in our DFT code, 4 runs (576 atoms): 111 to 157 s each on one H100.", "HSE06 single point of the defect in the perfect supercell, with a search for lower electronic states, in our DFT code, 3 runs (576 atoms): 194 to 561 s each on one H100.", "HSE06 single point of the host alone in the perfect supercell, with a search for lower electronic states, in our DFT code (576 atoms): 111 s on one H200.", "dielectric-dependent r²SCAN hybrid single point of the defect in the perfect supercell, with a search for lower electronic states, in our DFT code (576 atoms): 367 s on one H100.", "dielectric-dependent r²SCAN hybrid single point of the host alone in the perfect supercell, with a search for lower electronic states, in our DFT code (576 atoms): 148 s on one H200."]}